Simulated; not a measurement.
{"formula": "CaO2", "space_group": "C2/c", "property": "lattice thermal conductivity", "of": {"temperature_K": 300}, "method": {"name": "the phonons' Boltzmann equation with three-phonon, four-phonon and isotope scattering, and wave-like tunnelling between branches, on forces from r²SCAN", "program": "The DFT code, phono3py 4.13 and FourPhonon 1.3, with our own scripts for the force constants", "known_error": "In our test of r²SCAN near 300 K on 44 crystals that are bonded in three dimensions, it lay typically 13% above single crystals' measured values and 50% above polycrystals', and one in ten was off by a factor of 2."}, "notes": ["The conductivity is a mean over directions, for the perfect lattice as it is at 0 K, whether or not that survives to this temperature.", "The force constants were fitted to the forces in 244 randomly displaced supercells, with Born charges found by perturbation theory with r²SCAN.", "The strongest bonds set the cubic forces' share, which says little of a loosely held atom.", "The carriers' medians are weighted by the heat that each mode carries, and that of the free path needn't be the product of the other two. These medians follow whichever modes still carry the heat, so more scattering can raise them.", "Branches are counted from the lowest at each wavevector.", "The phonons' mesh has 1,890 wavevectors, and a listed mode's share of the heat is that of all its equivalent wavevectors together. The modes nearest Γ also stand for the longer waves that the mesh misses, so their shares, and those of the lowest frequencies, depend on the mesh.", "Tunnelling between branches is in the conductivity, and is left out of the shares of the heat and of the medians.", "The grains' walls are taken to scatter every phonon. The values by axis within one grain have the bulk crystal's tunnelling.", "Wavevectors q are in the reciprocal axes of the conventional cell.", "The remaining notes are on the crystal's structure and ground state.", "The gap in r²SCAN is typically 20 to 30% too narrow, by our tests."], "structure": {"cell": {"a": 7.085, "b": 3.557, "c": 6.691, "beta": 118.87}, "sites": [["Ca", "4e", 0, 0.1578, 0.25], ["O", "8f", 0.1662, 0.3433, 0.0197]], "relaxed_in": "r²SCAN", "starting_structure": "a calculated one from the Open Quantum Materials Database"}, "values": {"conductivity_W_per_m_K": 13, "conductivity_by_axis_W_per_m_K": {"a": 13, "b": 14, "c": 12}, "principal_conductivities_W_per_m_K": [12, 14, 14], "isotopically_pure_conductivity_W_per_m_K": 14, "conductivity_in_100_nm_grains_W_per_m_K": 10, "conductivity_by_axis_within_one_100_nm_grain_W_per_m_K": {"a": 11, "b": 11, "c": 9.2}, "frequency_below_which_heat_is_carried_in_100_nm_grains_cm-1": {"50%": 170, "90%": 273}, "percent_of_heat_by_the_lowest_three_branches_in_100_nm_grains": 54, "lattice_thermal_diffusivity_mm2_per_s": 5.0, "isochoric_heat_capacity_MJ_per_m3_K": 2.68, "heat_carriers": {"median_free_path_nm": 14, "median_speed_km_per_s": 3.7, "median_lifetime_ps": 3.6, "percent_of_heat_capacity_that_carries_half_the_heat": 4.6}, "frequency_below_which_heat_is_carried_cm-1": {"50%": 144, "90%": 261}, "percent_of_heat_by_frequency_cm-1": {"0 to 50": 14, "50 to 100": 20, "100 to 150": 18, "150 to 200": 17, "200 to 250": 18, "250 to 300": 8, "over 300": 5}, "percent_of_heat_by_branch": {"1": 19, "2": 21, "3": 22, "4": 9, "5": 9, "6": 7, "7 to 18": 13}, "modes_that_carry_the_most_heat": [{"branch": 2, "at": "q = (0, 1/15, 1/9)", "equivalent_wavevectors": 4, "frequency_cm-1": 36, "speed_km_per_s": 4.0, "lifetime_ps": 100, "percent_of_heat": 2.4}, {"branch": 3, "at": "q = (0, 0, 1/9)", "equivalent_wavevectors": 2, "frequency_cm-1": 46, "speed_km_per_s": 7.3, "lifetime_ps": 46, "percent_of_heat": 1.9}, {"branch": 3, "at": "q = (0, 1/15, 0)", "equivalent_wavevectors": 2, "frequency_cm-1": 46, "speed_km_per_s": 7.2, "lifetime_ps": 39, "percent_of_heat": 1.7}, {"branch": 3, "at": "q = (1/7, 0, 0)", "equivalent_wavevectors": 2, "frequency_cm-1": 58, "speed_km_per_s": 7.5, "lifetime_ps": 21, "percent_of_heat": 1.0}, {"branch": 1, "at": "q = (0, 1/15, 0)", "equivalent_wavevectors": 2, "frequency_cm-1": 23, "speed_km_per_s": 3.7, "lifetime_ps": 88, "percent_of_heat": 1.0}, {"branch": 3, "at": "q = (1/7, 1/15, −1/9)", "equivalent_wavevectors": 4, "frequency_cm-1": 67, "speed_km_per_s": 6.9, "lifetime_ps": 14, "percent_of_heat": 0.9}, {"branch": 2, "at": "q = (1/7, 0, −1/9)", "equivalent_wavevectors": 2, "frequency_cm-1": 28, "speed_km_per_s": 4.0, "lifetime_ps": 60, "percent_of_heat": 0.9}, {"branch": 3, "at": "q = (0, 1/15, 1/9)", "equivalent_wavevectors": 4, "frequency_cm-1": 68, "speed_km_per_s": 7.5, "lifetime_ps": 11, "percent_of_heat": 0.8}], "heat_capacity_weighted_anharmonic_linewidth_percent_of_frequency": 1.2, "cubic_forces_at_classical_thermal_displacements_percent_of_harmonic": 22, "four_phonon_percent_of_heat_carrying_phonons_scattering": 12, "tunnelling_percent_of_conductivity": 2}, "ground_state": {"method": "r²SCAN", "program": "dft", "energy_above_hull_meV_per_atom": 0, "magnetic_order": "none"}, "notes_on_the_results": {"notes": ["The direction of the lowest principal value lies 14° from c.", "The conductivity would be 17% higher without four-phonon scattering, and 2% lower in the relaxation-time approximation.", "Our own correction for the longest sound waves, which phono3py's mesh samples poorly, gives 7% of the conductivity.", "Tunnelling isn't calculated again for the mean values without four-phonon scattering, with one isotope of each element and in grains, but is held at 0.33 W/(m K).", "By the fitted force constants, the lowest optical mode at Γ is 168 cm⁻¹, moving the atoms mostly along a, with 95% of its kinetic energy on O; and the lowest mode of the waves that double the cell, at q = (0, 0, 1/2), is 97 cm⁻¹, moving the atoms mostly along a, with 55% of its kinetic energy on Ca and 45% on O.", "A separate calculation of its harmonic spectrum, by frozen waves, found no imaginary mode at its own wavevectors."]}, "run_times": {"this_property": ["Drawing of randomly displaced supercells: 2 s on 4 vCPUs (AMD EPYC).", "r²SCAN single point, 246 runs: from 4 s (18 atoms, 2×2×2 k-mesh) to 12 s (30 atoms, 12 k-points) on 4 vCPUs (AMD EPYC), summing to 31 min.", "r²SCAN single point, 2 runs (30 atoms, 3×3×3 k-mesh): 5 to 7 s each on 16 vCPUs (AMD EPYC).", "r²SCAN DFPT permittivity and Born charges with their ground state (6 atoms, 144 k-points, further k-points of its own for the field's response): 10 s on 16 vCPUs (AMD EPYC).", "phono3py and FourPhonon, phonon Boltzmann transport with three-phonon scattering and randomly sampled four-phonon processes, after a fit of force constants to given forces (6 atoms, 1,890 three-phonon q-points): 4.5 min on 16 vCPUs (AMD EPYC).", "Together these used 3.3 vCPU-hours."]}}